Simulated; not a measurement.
{"material": "amorphous Ta₀.₇Hf₀.₃O₂.₃₅ on monolayer MoS₂", "family": "amorphous insulators on monolayer channels", "design": {"channel": "MoS2", "host": "Ta", "guest": "Hf", "share": 0.3, "nitrogen": 0}, "what": "one cell of amorphous Ta₀.₇Hf₀.₃O₂.₃₅", "formula": "Hf9Ta20O68", "method": "Quenched from the melt with the learned potential PET-MAD, which also gave the vibrations, and relaxed with its cell in r²SCAN (our DFT code). The gap with vibrations is from one snapshot, so its difference from the gap at rest is noisy. A gap is at Γ. It passes over one filled level for every 20 anions, and up to as many empty ones that are spread over fewer than ten atoms. The optical permittivity is from r²SCAN in VASP.", "check_against_measurements": {"summary": "This method failed its check, against 20 barriers for holes by photoemission on MoS₂ and WS₂ of one or more layers. A change of insulator was 1.31 eV off (root mean square), where 0.5 was allowed and predicting no change gives 1.28. The values were 1.0 eV off, and the worst, one each of TiO₂ and ZnO, 2.5 eV. Three changes of channel on silica were 0.95 eV off, against 0.57. Six conduction edges by internal photoemission were from 0.4 eV too low to 1.4 eV too high. These figures are from before hydrogen was tethered to the anions in the melt. The channel's gap, which the barrier for electrons subtracts, is unchecked, as are the density, the permittivity and the bonds.", "properties": {}}, "caveats": ["By our own rule, a cell is partly crystallised if its cations' strongest Bragg peak is over half a perfect crystal's. Glassy ones have 0.15 to 0.4 of it, and some lie between.", "The hybrid's gaps of these glasses can miss those of real films by about 2 eV either way. Silica's is 9.9 eV against a measured 8.9 (Afanas'ev and Stesmans, 2000)."], "quench_ps": 14.1, "partly_crystallised": false, "density_g_cm3": 7.63, "optical_permittivity_zz": 4.14, "gap_ev": {"r2scan": 3.909, "hse06": 5.001, "dielectric_dependent_pbe0": 5.691, "dielectric_dependent_pbe0_with_vibrations": 5.505}, "cations": {"Hf": {"anions_around": 6.222, "median_bond_angstrom": 2.115}, "Ta": {"anions_around": 5.6, "median_bond_angstrom": 1.971}}, "largest_force_left_ev_angstrom": 0.028, "structure_from_learned_potential": {"lattice_angstrom": [[11.224, 0.0, 0.0], [0.0, 11.224, 0.0], [0.0, 0.0, 11.224]], "sites_fractional": [["O", 0.8509, 0.8726, 0.9468], ["Hf", 0.3516, 0.2519, 0.0891], ["Hf", 0.0157, 0.9298, 0.6621], ["Hf", 0.3787, 0.0879, 0.333], ["O", 0.1327, 0.0703, 0.0017], ["O", 0.198, 0.1778, 0.7399], ["O", 0.5668, 0.8733, 0.0498], ["Ta", 0.3157, 0.2976, 0.7854], ["O", 0.1446, 0.7766, 0.3067], ["Ta", 0.0885, 0.1425, 0.1552], ["O", 0.3329, 0.1835, 0.9204], ["O", 0.8408, 0.947, 0.7207], ["Ta", 0.8072, 0.7649, 0.7923], ["O", 0.9179, 0.462, 0.2591], ["O", 0.9531, 0.7628, 0.7163], ["O", 0.9955, 0.3114, 0.7736], ["O", 0.3313, 0.4245, 0.8957], ["Ta", 0.7497, 0.2433, 0.4518], ["O", 0.4588, 0.7455, 0.8388], ["O", 0.6993, 0.7125, 0.6632], ["O", 0.4882, 0.3567, 0.0905], ["Hf", 0.9168, 0.4788, 0.4292], ["O", 0.2048, 0.9148, 0.6308], ["Ta", 0.3796, 0.5949, 0.8874], ["O", 0.3141, 0.6477, 0.0273], ["Ta", 0.5259, 0.67, 0.3072], ["Ta", 0.2106, 0.8426, 0.4796], ["O", 0.3421, 0.9295, 0.9472], ["O", 0.4536, 0.2589, 0.7109], ["O", 0.6592, 0.4772, 0.7359], ["O", 0.9568, 0.6465, 0.4222], ["O", 0.3197, 0.9293, 0.3949], ["O", 0.7116, 0.6964, 0.9586], ["O", 0.1999, 0.2122, 0.4939], ["Ta", 0.916, 0.299, 0.9178], ["Ta", 0.5208, 0.1117, 0.6317], ["O", 0.5377, 0.5409, 0.9187], ["O", 0.8032, 0.8505, 0.4075], ["O", 0.977, 0.4458, 0.9803], ["Ta", 0.3039, 0.5428, 0.6044], ["O", 0.1823, 0.2974, 0.0838], ["O", 0.6205, 0.0636, 0.9535], ["O", 0.2297, 0.3976, 0.6704], ["Ta", 0.63, 0.3858, 0.1763], ["Ta", 0.6028, 0.0615, 0.1255], ["Ta", 0.6707, 0.9503, 0.3974], ["Ta", 0.7355, 0.7956, 0.0952], ["O", 0.2688, 0.615, 0.7596], ["O", 0.433, 0.097, 0.1376], ["Ta", 0.2182, 0.695, 0.1699], ["O", 0.1264, 0.7918, 0.0659], ["O", 0.5385, 0.6319, 0.4671], ["O", 0.6129, 0.2393, 0.5374], ["O", 0.7813, 0.0933, 0.3962], ["O", 0.0827, 0.9387, 0.8356], ["Ta", 0.4984, 0.8956, 0.8914], ["Ta", 0.75, 0.041, 0.8309], ["O", 0.8885, 0.3042, 0.5249], ["O", 0.7524, 0.5077, 0.5059], ["O", 0.2608, 0.6893, 0.524], ["O", 0.5477, 0.5044, 0.2637], ["O", 0.7182, 0.4752, 0.0741], ["O", 0.6641, 0.6949, 0.2031], ["Hf", 0.9547, 0.7927, 0.3374], ["O", 0.4595, 0.5337, 0.6494], ["Ta", 0.2116, 0.3331, 0.3903], ["O", 0.4138, 0.1174, 0.5068], ["O", 0.3069, 0.4611, 0.4505], ["O", 0.6127, 0.9851, 0.5489], ["O", 0.8918, 0.7789, 0.1639], ["O", 0.7628, 0.3511, 0.8939], ["O", 0.9576, 0.2479, 0.0852], ["O", 0.3403, 0.2694, 0.2879], ["O", 0.0846, 0.2824, 0.2792], ["O", 0.153, 0.5466, 0.1897], ["O", 0.2195, 0.0836, 0.2358], ["Ta", 0.6355, 0.5731, 0.6013], ["Hf", 0.2385, 0.0324, 0.8503], ["Hf", 0.0367, 0.413, 0.1411], ["O", 0.5592, 0.8327, 0.3504], ["O", 0.37, 0.6983, 0.2529], ["O", 0.9998, 0.0989, 0.6157], ["O", 0.0403, 0.8804, 0.4799], ["O", 0.6741, 0.1374, 0.7272], ["O", 0.0772, 0.4119, 0.483], ["O", 0.8766, 0.1241, 0.904], ["Ta", 0.7046, 0.517, 0.8977], ["Hf", 0.0165, 0.9168, 0.0117], ["O", 0.4454, 0.0131, 0.7575], ["Hf", 0.0605, 0.2584, 0.6165], ["O", 0.8352, 0.5974, 0.8219], ["O", 0.6671, 0.2114, 0.1397], ["O", 0.5586, 0.0627, 0.3095], ["O", 0.989, 0.007, 0.1668], ["O", 0.721, 0.9522, 0.1886], ["O", 0.6589, 0.8846, 0.8169], ["O", 0.7183, 0.3415, 0.323]]}, "structure_after_r2scan": {"lattice_angstrom": [[11.336, -0.012, 0.157], [-0.012, 11.142, 0.329], [0.157, 0.329, 10.89]], "sites_fractional": [["O", 0.8453, 0.8807, 0.9444], ["Hf", 0.3549, 0.2753, 0.0728], ["Hf", 0.0218, 0.9323, 0.6539], ["Hf", 0.3762, 0.0861, 0.32], ["O", 0.1222, 0.0539, 0.0068], ["O", 0.2002, 0.1724, 0.7402], ["O", 0.5694, 0.8995, 0.0444], ["Ta", 0.3148, 0.2895, 0.7797], ["O", 0.1522, 0.7618, 0.304], ["Ta", 0.087, 0.1276, 0.1654], ["O", 0.3306, 0.1722, 0.9236], ["O", 0.8425, 0.9584, 0.713], ["Ta", 0.7992, 0.7854, 0.7871], ["O", 0.9187, 0.4667, 0.243], ["O", 0.9408, 0.7711, 0.6974], ["O", 0.013, 0.3247, 0.7698], ["O", 0.3436, 0.4026, 0.9109], ["Ta", 0.7426, 0.2328, 0.4888], ["O", 0.4622, 0.7413, 0.8334], ["O", 0.6858, 0.7275, 0.6712], ["O", 0.501, 0.3664, 0.1161], ["Hf", 0.8921, 0.4778, 0.4173], ["O", 0.204, 0.9104, 0.6197], ["Ta", 0.3903, 0.5804, 0.8782], ["O", 0.3162, 0.6276, 0.0241], ["Ta", 0.5194, 0.6592, 0.3226], ["Ta", 0.2119, 0.8385, 0.4674], ["O", 0.3397, 0.9155, 0.9566], ["O", 0.4536, 0.2514, 0.7043], ["O", 0.6877, 0.4844, 0.7373], ["O", 0.9446, 0.645, 0.4053], ["O", 0.3341, 0.9163, 0.3826], ["O", 0.6919, 0.7131, 0.9528], ["O", 0.203, 0.2342, 0.4987], ["Ta", 0.9249, 0.3035, 0.916], ["Ta", 0.5056, 0.1112, 0.6101], ["O", 0.5478, 0.5357, 0.9247], ["O", 0.8117, 0.8578, 0.4072], ["O", 0.9908, 0.4461, 0.9758], ["Ta", 0.3311, 0.5479, 0.5971], ["O", 0.1805, 0.2811, 0.0789], ["O", 0.6471, 0.1046, 0.9484], ["O", 0.2447, 0.4055, 0.6677], ["Ta", 0.6396, 0.3858, 0.2004], ["Ta", 0.6081, 0.0744, 0.1199], ["Ta", 0.6719, 0.944, 0.3976], ["Ta", 0.7266, 0.8041, 0.0907], ["O", 0.2766, 0.6098, 0.7561], ["O", 0.443, 0.1192, 0.1286], ["Ta", 0.2225, 0.6716, 0.17], ["O", 0.1188, 0.7622, 0.0668], ["O", 0.4862, 0.6147, 0.4989], ["O", 0.5769, 0.238, 0.496], ["O", 0.7748, 0.0955, 0.4127], ["O", 0.0814, 0.9279, 0.8367], ["Ta", 0.4912, 0.8909, 0.8847], ["Ta", 0.7523, 0.0677, 0.8084], ["O", 0.8749, 0.3194, 0.5494], ["O", 0.7283, 0.5431, 0.4912], ["O", 0.256, 0.6849, 0.524], ["O", 0.5583, 0.4972, 0.3014], ["O", 0.7234, 0.4845, 0.0901], ["O", 0.6454, 0.6994, 0.201], ["Hf", 0.9586, 0.8022, 0.3268], ["O", 0.468, 0.5213, 0.6999], ["Ta", 0.2089, 0.3507, 0.3789], ["O", 0.3874, 0.1037, 0.5041], ["O", 0.3094, 0.4654, 0.4438], ["O", 0.6017, 0.9817, 0.5512], ["O", 0.8844, 0.7794, 0.1529], ["O", 0.7721, 0.3576, 0.9084], ["O", 0.9582, 0.2356, 0.0831], ["O", 0.3282, 0.2703, 0.2758], ["O", 0.0771, 0.2605, 0.2816], ["O", 0.1709, 0.5131, 0.2098], ["O", 0.2201, 0.0661, 0.2372], ["Ta", 0.6271, 0.5846, 0.615], ["Hf", 0.2336, 0.0253, 0.8603], ["Hf", 0.04, 0.3996, 0.1413], ["O", 0.5771, 0.8039, 0.3886], ["O", 0.3767, 0.6908, 0.2472], ["O", 1.0, 0.1049, 0.6028], ["O", 0.045, 0.8856, 0.4661], ["O", 0.6956, 0.1625, 0.6755], ["O", 0.0629, 0.4139, 0.4607], ["O", 0.8843, 0.1348, 0.8762], ["Ta", 0.7138, 0.5243, 0.9088], ["Hf", 0.0099, 0.8965, 0.0199], ["O", 0.4395, 0.0109, 0.7567], ["Hf", 0.052, 0.2677, 0.6058], ["O", 0.8415, 0.6195, 0.8422], ["O", 0.6763, 0.217, 0.166], ["O", 0.5507, 0.0406, 0.3049], ["O", 0.9957, 0.9788, 0.1891], ["O", 0.7188, 0.9544, 0.1917], ["O", 0.6545, 0.9159, 0.8124], ["O", 0.7435, 0.349, 0.3526]]}, "run_times": ["r²SCAN and HSE06 on the channel in our DFT code, 2 runs (3 to 12 atoms): 8 to 30 s each on 16 vCPUs (AMD EPYC, Intel Xeon).", "melt, quench and vibrations of the glass with PET-MAD, 6 runs (97 atoms): 1,628 to 2,008 s each on 4 vCPUs (AMD EPYC).", "r²SCAN relaxation of the glass in our DFT code, 6 runs (97 atoms): 129 to 604 s each on 16 vCPUs (AMD EPYC, Intel Xeon).", "levels of the glass in our DFT code, once with HSE06 and twice with dielectric-dependent PBE0, 6 runs (97 atoms): 219 to 440 s each on 16 vCPUs (AMD EPYC, Intel Xeon).", "melt and quench of the film with PET-MAD, 16 runs (126 atoms): 765 to 1,824 s each on 4 vCPUs (AMD EPYC, Intel Xeon).", "relaxation of the sheet on the film with PET-MAD and D3, 16 runs (162 atoms): 427 to 564 s each on 4 vCPUs (AMD EPYC).", "r²SCAN+rVV10 relaxation of the stack in our DFT code, 16 runs (162 atoms): 81 to 314 s each on 16 vCPUs (AMD EPYC, Intel Xeon)."]}